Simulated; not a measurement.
{"formula": "GdYO3", "space_group": "Pnma", "property": "electric field gradients and quadrupole couplings", "method": {"name": "r²SCAN", "program": "dft", "known_error": "In our tests on 74 crystals, none a known magnet or with a U, 83 quadrupole couplings lay typically 10% from the measured ones, but small ones can be far off, and in four salts with nearly degenerate d orbitals Fe's Mössbauer splittings were mostly 1.6 to 3 times too large."}, "notes": ["The gradients are for atoms at rest. Vzz is the tensor's principal value of largest size. A coupling is the size of eQVzz/h, for the isotope's tabulated quadrupole moment Q (Stone, IAEA, INDC(NDS)-0833, 2021). A site's number counts its element's sites in the structure's order.", "Spin–orbit coupling is left out, which can move the gradients at and beside Gd. In our tests it moved some heavy elements' by next to nothing, and Bi's in Bi₂Se₃ by over half.", "The gradient at Gd is less sure than the known error says: in our tests on three metals, Gd's was 0.4 to 1.6 times the measured one.", "The gradients are those of the magnetic state, whose order, uneven filling of the orbitals or slight distortion can give a site a gradient or an asymmetry that the structure's symmetry forbids. Where it makes a site's atoms differ, the largest is given. An NQR line leaves out the hyperfine field of that order, which would split it.", "The remaining notes are on the crystal's structure and ground state.", "The gap in r²SCAN is typically 20 to 30% too narrow, by our tests.", "r²SCAN can choose the wrong magnetic order, or give one to a crystal that really has none."], "caution": "Some of these results are doubtful; see the notes after them.", "values": {"sites": {"Y": {"Vzz_1e21_V_per_m2": -13.0, "asymmetry": 0.81}, "Gd": {"Vzz_1e21_V_per_m2": 20.8, "asymmetry": 0.6, "isotope": "155Gd", "quadrupole_coupling_size_MHz": 639, "highest_NQR_line_MHz": 338}, "O1": {"Vzz_1e21_V_per_m2": -1.19, "asymmetry": 0.47, "Vzz_axis": "at 73° to its shortest bond (to Y)", "isotope": "17O", "quadrupole_coupling_size_MHz": 0.734, "highest_NQR_line_MHz": 0.212}, "O2": {"Vzz_1e21_V_per_m2": 3.18, "asymmetry": 0.47, "Vzz_axis": "at 70° to its shortest bond (to Y)", "isotope": "17O", "quadrupole_coupling_size_MHz": 1.97, "highest_NQR_line_MHz": 0.568}}}, "structure": {"cell": {"a": 5.936, "b": 8.649, "c": 5.686}, "sites": [["Y", "4c", 0.0511, 0.25, 0.4764], ["Gd", "4a", 0, 0, 0], ["O", "4c", 0.4067, 0.25, 0.6604], ["O", "8d", 0.1904, 0.588, 0.6875]], "relaxed_in": "r²SCAN", "starting_structure": "a guess, made by putting other elements into a known structure and scaling its cell"}, "ground_state": {"method": "r²SCAN", "program": "dft", "energy_above_hull_meV_per_atom": 132, "magnetic_order": "antiferromagnetic"}, "notes_on_the_results": {"notes": ["By Löwdin's projections, O1's p orbital along the axis of Vzz holds 1.70 electrons, and the two across it 1.66 each on average; O2's p orbital along the axis of Vzz holds 1.64 electrons, and the two across it 1.67 each on average. These counts move charge from anions to cations, so they compare only between sites with like neighbours, and to about 0.03 electron. In our tests an imbalance of under 0.2 electron followed the gradient poorly.", "Where the asymmetry is near 1, Vzz's sign and axis say little.", "The remaining notes are on the crystal's structure and ground state.", "Another structure of this formula, one built by analogy with a form of GdErO₃, in space group C2, lies 128 meV per atom below the crystal."]}, "run_times": {"this_property": ["r²SCAN single point with electric field gradients (20 atoms, 150 k-points, spin-polarised): 33 s on 16 vCPUs (AMD EPYC).", "r²SCAN single point (20 atoms, 150 k-points, spin-polarised): 43 s on 16 vCPUs (AMD EPYC).", "Together these used 20 vCPU-minutes."]}}